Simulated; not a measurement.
{"formula": "GdCuO3", "space_group": "R-3c", "property": "lattice thermal conductivity", "of": {"temperature_K": 600}, "method": {"name": "the phonons' Boltzmann equation with three-phonon, four-phonon and isotope scattering but none by spins, and wave-like tunnelling between branches, on forces from r²SCAN", "program": "The DFT code, phono3py 4.13 and FourPhonon 1.3, with our own scripts for the force constants", "known_error": "In our tests near 300 K, some in PBEsol, crystals that were too anharmonic for this method or had imaginary modes came out at 0.3 to 4 times the measured value."}, "notes": ["The crystal is taken as perfectly ordered, and any mixing of its elements on one kind of site, as in a solid solution, would usually lower the conductivity, and greatly if their masses differ widely.", "Wavevectors q are in the reciprocal axes of the conventional cell.", "The remaining notes are on the crystal's structure and ground state.", "r²SCAN can choose the wrong magnetic order, or give one to a crystal that really has none."], "caution": "Some of these results are doubtful; see the notes after them.", "values": {"conductivity_W_per_m_K": null}, "structure": {"cell": {"a": 5.44, "c": 12.682}, "sites": [["Gd", "6a", 0, 0, 0.25], ["Cu", "6b", 0, 0, 0], ["O", "18e", 0.4195, 0, 0.25]], "relaxed_in": "r²SCAN", "starting_structure": "a calculated one from the Alexandria database"}, "ground_state": {"method": "r²SCAN", "program": "dft", "energy_above_hull_meV_per_atom": 44, "magnetic_order": "antiferromagnetic"}, "notes_on_the_results": {"notes": ["The conductivity isn't settled, since at 600 K the calculated widths of its phonons are on average 30.9% of their frequencies, counting none as over 100%, and we trust this perturbation theory only up to 8%. Without four-phonon scattering, whose calculated rates are unsure once they are so high, the mean width would be 12.4%. The fitted force constants give no imaginary phonon.", "The solution itself came to 1.06 W/(m K), as a mean over directions. That and the figures below may be far off, and count as no values. In our tests, crystals that were too anharmonic mostly came out at 0.4 to 0.9 times their measured conductivities, but CuI at 4 times. The force constants were fitted to the forces in 96 randomly displaced supercells, with Born charges found by perturbation theory with PBEsol+U, on the crystal as relaxed in that, with a U of 7 eV on Cu.", "By direction, the solution came to 1.10 W/(m K) in the plane of a and b, and 0.98 along c.", "The forces are those of the antiferromagnetic state that was calculated, at 0 K. Its spins then have less symmetry than the crystal, so the fit averages the force constants over their domains, and misses the harmonic forces by 0.9%. Heat that the spins carry is left out, and so is their scattering of phonons. That scattering would lower the lattice's part, above all where the spins are disordered. In our test at 300 K, MnF₂, MnO and MnTe, and NiO and Fe₂O₃ with a U, came out at 0.7 to 1.4 times their measured conductivities, but Cr₂O₃ at 3.4 times.", "The heat capacity is 3.60 MJ/(m³ K). In displacements as large as classical thermal motion's, the cubic forces are 22% of the harmonic ones. The strongest bonds set that figure, which says little of a loosely held atom. Over all the modes, most of which carry little heat, the phonons' widths are on average 30.9% of their frequencies, and would be 12.4% without four-phonon scattering. Four-phonon collisions make 38% of the scattering of those that carry the heat.", "Half of the heat is carried by phonons below 323 cm⁻¹, and nine tenths below 566, in a spectrum that reaches 627. Half is carried by free paths of over 0.35 nm, in modes that hold 14% of the heat capacity. Half is carried by phonons that are faster than 2.3 km/s, and half by those that live longer than 0.15 ps. These medians follow whichever modes still carry the heat, so more scattering can raise them.", "By frequency, in steps of 100 cm⁻¹ from zero, the shares of the heat are 13, 10, 23, 8, 18 and 25%, with 2% above 600. By branch, counted from the lowest at each wavevector, the first 6 carry 3, 5, 1, 1, 2 and 3%, and the other 24 together 84%.", "These are the 8 modes with the largest shares of the heat on this mesh of 1,215 wavevectors, each with its number of equivalent wavevectors, its frequency, speed and lifetime, and their joint share: branch 2 at q = (1/9, 0, 0), ×6, 25 cm⁻¹, 3.0 km/s, 1.1 ps, 0.9%; branch 2 at q = (1/9, 0, 1/5), ×6, 30 cm⁻¹, 2.8 km/s, 0.99 ps, 0.5%; branch 1 at q = (1/9, 0, 0), ×6, 22 cm⁻¹, 2.9 km/s, 0.64 ps, 0.5%; branch 1 at q = (0, 0, 1/5), ×2, 18 cm⁻¹, 3.2 km/s, 2.3 ps, 0.4%; branch 2 at q = (0, 0, 1/5), ×2, 18 cm⁻¹, 3.2 km/s, 2.3 ps, 0.4%; branch 1 at q = (0, 1/9, 1/5), ×6, 26 cm⁻¹, 2.8 km/s, 0.60 ps, 0.3%; branch 2 at q = (0, 1/9, 1/5), ×6, 28 cm⁻¹, 2.7 km/s, 0.60 ps, 0.3%; branch 1 at q = (1/9, 0, 1/5), ×6, 29 cm⁻¹, 3.0 km/s, 0.46 ps, 0.3%. The modes nearest Γ also stand for the longer waves that the mesh misses, so their shares, and those of the lowest frequencies, depend on the mesh. The four-phonon rates are sampled at random, so the lifetime and share of a mode that is scattered mostly that way can be far off.", "It would be 46% higher without four-phonon scattering, the same with one isotope of each element, and the same by relaxation times, which treat every collision as resisting the flow. Tunnelling between modes gives 58% of it, or 0.62 W/(m K), which is left out of the shares of the heat above. In grains of 100 nm, whose walls scatter every phonon, it is 1.06 W/(m K), or 100% as much. Of the heat in those grains, tunnelling aside, half is carried below 324 cm⁻¹ and nine tenths below 566, and the lowest three branches carry 10%. With the bulk crystal's tunnelling, the conductivity within such a grain is 1.09 W/(m K) along a, 1.09 along b and 0.98 along c. Tunnelling isn't calculated again for the mean values without four-phonon scattering, with one isotope of each element and in grains, but is held at 0.62 W/(m K).", "By the fitted force constants, the lowest optical mode at Γ is 40 cm⁻¹, with 60% of its kinetic energy on O and 40% on Gd; and the lowest mode of the waves that double the cell, at q = (0, 1/2, 1), is 47 cm⁻¹, with 85% of its kinetic energy on Gd and 15% on O. Under 40 cm⁻¹ the fit can be off by tens of cm⁻¹, and can hide a weak instability.", "At 600 K its phonons are strongly damped. Heat then also shifts their frequencies, which is left out, and can change the value by a third or more.", "A separate calculation of its harmonic spectrum, by frozen waves, found no imaginary mode at its own wavevectors.", "The remaining notes are on the crystal's structure and ground state.", "Another structure of this formula, one built by analogy in space group Pnma, lies 16 meV per atom below the crystal.", "Without a U, the gap in r²SCAN of a compound with moments on an open d shell can be several times too narrow."]}, "run_times": {"this_property": ["Drawing of randomly displaced supercells: 2 s on 4 vCPUs (AMD EPYC).", "r²SCAN single point, 100 runs (spin-polarised): from 15 s (40 atoms, 9 k-points) to 54 s (50 atoms, 25 k-points) on 16 vCPUs (AMD EPYC), summing to 50 min.", "PBEsol+U single point, 9 runs (10 atoms, spin-polarised): from 8 s (4×4×4 k-mesh, light settings) to 29 s (8×8×8 k-mesh) on 4 vCPUs (AMD EPYC), summing to 2.2 min.", "PBEsol+U relaxation (10 atoms, 243 k-points, spin-polarised, 5 steps): 14 s on 16 vCPUs (AMD EPYC).", "PBEsol+U search for the lowest filling of the orbitals (10 atoms, 3×3×3 k-mesh, spin-polarised, light settings): 4 s on 4 vCPUs (AMD EPYC).", "PBEsol+U single point with band energies (10 atoms, 7×7×7 k-mesh, bands at 174 k-points, spin-polarised): 21 s on 16 vCPUs (AMD EPYC).", "PBEsol+U single point with band energies (10 atoms, 7×7×7 k-mesh, bands at 26 k-points, spin-polarised): 23 s on 4 vCPUs (AMD EPYC).", "PBEsol+U DFPT permittivity and Born charges with their ground state (10 atoms, 7×7×7 k-mesh, 8×8×8 k-mesh for the field's response in a reduced basis, 12×12×12 k-mesh for the sum of the electric susceptibility, spin-polarised): 5.6 min on 16 vCPUs (AMD EPYC).", "phono3py and FourPhonon, phonon Boltzmann transport with three-phonon scattering and randomly sampled four-phonon processes, after a fit of force constants to given forces (10 atoms, 1,215 three-phonon q-points): 2.1 min on 16 vCPUs (Intel Xeon).", "Together these used 16 vCPU-hours."]}}